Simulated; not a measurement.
{"formula": "Mg4MnPt5", "space_group": "P4/mmm", "property": "Bader charges", "method": {"name": "r²SCAN, with Bader's analysis of the density", "program": "our DFT code", "known_error": "In our tests on over 100 crystals, our DFT code's and VASP's mean charges of an element differed by 0.01 e in the median, and by about 0.3 e at most, in perchlorates, where our DFT code's match a calculation with all the electrons."}, "notes": ["Sites are numbered by element in the order of the structure's list, and are given only where an element's atoms differ by 0.05 e or more.", "A Bader charge is not an oxidation state: in a salt it's usually smaller, and in an alloy it also counts how the atoms share the space.", "Our own script averages the atoms' charges, and gives any maximum of the density on a bond between two like atoms of a non-metal or metalloid to those atoms.", "Electrons between the atoms, as in an electride, count as an atom's unless the density has a maximum there.", "The values leave out spin–orbit coupling.", "The remaining notes are on the crystal's structure and ground state.", "r²SCAN can give a metal moments that are too large, or that the real one lacks, and can choose the wrong order."], "structure": {"cell": {"a": 2.944, "c": 17.693}, "sites": [["Mg", "2g", 0, 0, 0.1993], ["Mg", "2g", 0, 0, 0.3997], ["Mn", "1a", 0, 0, 0], ["Pt", "1d", 0.5, 0.5, 0.5], ["Pt", "2h", 0.5, 0.5, 0.0981], ["Pt", "2h", 0.5, 0.5, 0.2995]], "relaxed_in": "r²SCAN", "starting_structure": "a calculated one from the Alexandria database"}, "values": {"mean_charges_e": {"Mg": 1.62, "Mn": 1.0, "Pt": -1.5}, "charges_of_unlike_sites_e": {"Pt1": -1.61, "Pt2": -1.31, "Pt3": -1.62}, "mean_basin_volumes_Å3": {"Mg": 5.1, "Mn": 10.3, "Pt": 24.5}}, "ground_state": {"method": "r²SCAN", "program": "our DFT code", "energy_above_hull_meV_per_atom": 10, "magnetic_order": "antiferromagnetic"}, "run_times": {"this_property": ["Our DFT code, r²SCAN single point with Bader charges (20 atoms, 288 k-points, spin-polarised): 29 s on 16 vCPUs (AMD EPYC)."]}}